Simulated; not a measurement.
{"formula": "TiTaC2", "space_group": "P4/mmm", "property": "lattice thermal conductivity", "of": {"temperature_K": 300}, "method": {"name": "the phonons' Boltzmann equation with three-phonon, four-phonon and isotope scattering but none by electrons, and wave-like tunnelling between branches, on forces from r²SCAN", "program": "The DFT code, phono3py 4.13 and FourPhonon 1.3, with our own scripts for the force constants", "known_error": "In our test on six metals, against the lattice's part in published calculations that have the electrons' scattering, three came within 15% and three were about 2 to 4 times too high, and four carbides and nitrides that we checked for their high values were 4 to 9 times too high."}, "notes": ["The conductivity is the ordered model's. Scattering by disorder is left out, so the disordered alloy's may be several times lower, above all where it mixes unlike masses.", "The conductivity is a mean over directions, for the perfect lattice as it is at 0 K, whether or not that survives to this temperature.", "The force constants were fitted to the forces in 96 randomly displaced supercells, without the long-range forces of Born charges, which need a gap.", "In r²SCAN the crystal has no gap, or one of under 0.1 eV. Heat that electrons carry, which is most of a good metal's, is left out, and so is their scattering of phonons. In our test, InAs, InSb and black phosphorus, whose calculated gaps are under 0.1 eV, came within 13% of their measured conductivities. Cu, TiC and θ-TaN came within 15% of the lattice's part in published calculations that have that scattering, but W was 4 times as high. Al was about 2 to 3.5 times as high as published even without it. TiN, HfN, TaC and NbC, which were checked for their high values, were 4 to 9 times as high as published lattice parts.", "The strongest bonds set the cubic forces' share, which says little of a loosely held atom.", "The carriers' medians are weighted by the heat that each mode carries, and that of the free path needn't be the product of the other two. These medians follow whichever modes still carry the heat, so more scattering can raise them.", "Branches are counted from the lowest at each wavevector.", "The phonons' mesh has 3,757 wavevectors, and a listed mode's share of the heat is that of all its equivalent wavevectors together. The modes nearest Γ also stand for the longer waves that the mesh misses, so their shares, and those of the lowest frequencies, depend on the mesh.", "The grains' walls are taken to scatter every phonon.", "The heat capacity and the diffusivity too are the vibrations' alone.", "The supercells' electrons are smeared by 0.2 eV, which weakens any anomaly that comes from the Fermi surface.", "Wavevectors q are in the reciprocal axes of the conventional cell.", "The values leave out spin–orbit coupling."], "caution": "Some of these results are doubtful; see the notes after them.", "values": {"conductivity_W_per_m_K": 35, "conductivity_by_axis_W_per_m_K": {"a": 40, "b": 40, "c": 25}, "isotopically_pure_conductivity_W_per_m_K": 36, "conductivity_in_100_nm_grains_W_per_m_K": 16, "lattice_thermal_diffusivity_mm2_per_s": 13, "isochoric_heat_capacity_MJ_per_m3_K": 2.78, "heat_carriers": {"median_free_path_nm": 120, "median_speed_km_per_s": 3.5, "median_lifetime_ps": 35, "percent_of_heat_capacity_that_carries_half_the_heat": 1.2}, "frequency_below_which_heat_is_carried_cm-1": {"50%": 100, "90%": 206}, "percent_of_heat_by_frequency_cm-1": {"0 to 50": 19, "50 to 100": 32, "100 to 150": 26, "150 to 200": 13, "200 to 250": 2, "250 to 300": 3, "300 to 350": 1, "over 350": 4}, "percent_of_heat_by_branch": {"1": 21, "2": 31, "3": 37, "4": 3, "5": 2, "6": 2, "7 to 12": 4}, "modes_that_carry_the_most_heat": [{"branch": 3, "at": "q = (1/17, 0, 1/13)", "equivalent_wavevectors": 8, "frequency_cm-1": 63, "speed_km_per_s": 6.8, "lifetime_ps": 150, "percent_of_heat": 6.3}, {"branch": 3, "at": "q = (1/17, 0, 0)", "equivalent_wavevectors": 4, "frequency_cm-1": 47, "speed_km_per_s": 7.2, "lifetime_ps": 170, "percent_of_heat": 5.0}, {"branch": 2, "at": "q = (1/17, 1/17, 0)", "equivalent_wavevectors": 4, "frequency_cm-1": 41, "speed_km_per_s": 4.4, "lifetime_ps": 370, "percent_of_heat": 3.5}, {"branch": 1, "at": "q = (1/17, 1/17, 1/13)", "equivalent_wavevectors": 8, "frequency_cm-1": 49, "speed_km_per_s": 4.3, "lifetime_ps": 170, "percent_of_heat": 2.7}, {"branch": 1, "at": "q = (1/17, 0, 0)", "equivalent_wavevectors": 4, "frequency_cm-1": 28, "speed_km_per_s": 4.4, "lifetime_ps": 160, "percent_of_heat": 1.8}, {"branch": 3, "at": "q = (1/17, 1/17, 1/13)", "equivalent_wavevectors": 8, "frequency_cm-1": 76, "speed_km_per_s": 6.2, "lifetime_ps": 48, "percent_of_heat": 1.6}, {"branch": 2, "at": "q = (2/17, 2/17, 1/13)", "equivalent_wavevectors": 8, "frequency_cm-1": 81, "speed_km_per_s": 3.8, "lifetime_ps": 150, "percent_of_heat": 1.4}, {"branch": 2, "at": "q = (2/17, 2/17, 0)", "equivalent_wavevectors": 4, "frequency_cm-1": 78, "speed_km_per_s": 3.8, "lifetime_ps": 280, "percent_of_heat": 1.4}], "heat_capacity_weighted_anharmonic_linewidth_percent_of_frequency": 0.62, "cubic_forces_at_classical_thermal_displacements_percent_of_harmonic": 10, "four_phonon_percent_of_heat_carrying_phonons_scattering": 4, "tunnelling_percent_of_conductivity": 0}, "structure": {"cell": {"a": 3.115, "c": 4.391}, "sites": [["Ti", "1a", 0, 0, 0], ["Ta", "1d", 0.5, 0.5, 0.5], ["C", "1b", 0, 0, 0.5], ["C", "1c", 0.5, 0.5, 0]], "relaxed_in": "r²SCAN", "starting_structure": "an ordered model of a disordered alloy, made by putting other elements into a structure from the Materials Project or the Crystallography Open Database and relaxing it with the learned potential PET-OMat"}, "ground_state": {"method": "r²SCAN", "program": "dft", "energy_above_hull_meV_per_atom": 0, "magnetic_order": "none"}, "notes_on_the_results": {"notes": ["Its phonons live so long that scattering by electrons, which is left out, may well dominate. So the conductivity may be several times too high, and fall too fast with temperature.", "The conductivity would be 4% higher without four-phonon scattering, and 2% lower in the relaxation-time approximation.", "Our own correction for the longest sound waves, which phono3py's mesh samples poorly, gives 10% of the conductivity.", "A separate calculation of its harmonic spectrum, by frozen waves, found no imaginary mode at its own wavevectors."]}, "run_times": {"this_property": ["Drawing of randomly displaced supercells: 1 s on 4 vCPUs (AMD EPYC).", "r²SCAN single point, 100 runs: from 9 s (32 atoms, 48 k-points) to 43 s (32 atoms, 168 k-points) on 16 vCPUs (AMD EPYC), summing to 40 min.", "phono3py and FourPhonon, phonon Boltzmann transport with three-phonon scattering and randomly sampled four-phonon processes, after a fit of force constants to given forces (4 atoms, 3,757 three-phonon q-points): 2.0 min on 16 vCPUs (AMD EPYC).", "Together these used 11 vCPU-hours."]}}